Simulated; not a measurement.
{"material": "Hf₂Ni on InGaP₂(001)", "family": "metallic compounds on III–V and II–VI semiconductors", "design": {"semiconductor": "InGaP2", "face": "(001)", "contact": "Hf2Ni"}, "name": "Hf₂Ni on InGaP₂(001)", "semiconductor": "InGaP2", "semiconductor_face": "(001)", "contact": "Hf2Ni", "contact_structure": "relaxed from COD 1524523", "contact_space_group": "I4/mcm", "spin": "none, so any magnetic order is left out", "terminating_element": null, "segregated_element": null, "method": "Periodic cells of alternating semiconductor and contact, each with two interfaces and its own orientation of the contact, which takes the strain. The learned potential PET-MAD chose each cell's endings and arrangement. Our DFT code then relaxed all but the semiconductor's middle in r²SCAN (PAW, 480 eV). A barrier joins r²SCAN's Fermi level to the bulk's HSE06 band edges through the electrostatic potential in that middle, with spin–orbit coupling in the valence edge. It and the interface energy are means of the cell's two interfaces. The interface energy is against the bulk semiconductor and the strained contact, whose strain energy is the learned potential's, at the chemical potentials given, which are in the middle of any range that is left free, and against the pure element for any added atoms. That with no reservoir has each cell at the potentials that favour it least, of those that the two crystals allow with the difference between the two mixed elements held as given. A relaxation has settled once its forces are under 0.12 eV/Å and the next step promises under 0.03 eV, or once they are under 0.35 eV/Å and two steps have gained under 0.03 eV.", "check_against_measurements": {"summary": "This method failed its comparison with measurements on such contacts. Against 47 published barriers of cleanly laid contacts on III–V crystals, nearly all pure metals and two on an antimony-covered face, it was 0.30 eV off (root mean square), and 0.19 eV too low on average. The difference between two contacts on one crystal was 0.22 eV off, which is worse than the 0.17 eV of predicting none, though the difference between two semiconductors under one metal did beat that. These compounds, the ordered alloys and interface energies are unchecked. So these values are this method's, and aren't known to be a real contact's.", "properties": {}}, "notes": ["every interface is clean and at 0 K; the search lets the outer 3 to 4 Å of each crystal mix, which for a reactive metal can take up most or all of the contact, as that may be only 11 Å thick", "the search is short and can miss the lowest arrangement, and the barriers have no image lowering or band bending", "the k-mesh is shifted to leave out the zone's centre, so states at a band's very edge aren't sampled; a negative barrier means that the Fermi level lies in the band, and its size is rough", "VASP supplied the band edges' small steps from the k-mesh to the true extrema, and the spin–orbit shift", "the two mixed elements' chemical potentials differ as the energies of formation of InP and GaP do, or as nearly as the contact allows", "InGaP₂ is an ordered crystal, which stands for the alloy with equal parts"], "caution": "Some of these results are doubtful; see the notes after them.", "electron_barrier_eV": 0.59, "hole_barrier_eV": 1.15, "hse06_band_gap_eV": 1.73, "interface_energy_J_per_m2": -0.51, "interface_energy_with_no_reservoir_J_per_m2": -0.27, "values_are": "means over the cells", "cells_without_a_result": 0, "barrier_standard_error_eV": 0.11, "barrier_standard_error_is": "from these cells' scatter", "chemical_potentials_against_the_elements_eV": {"In": -0.35, "Ga": -0.64, "P": -0.35, "Hf": -0.24, "Ni": -0.48}, "cells": [{"contact_face": "(001)", "contact_strains_percent": [-0.7, -0.7], "area_angstrom2": 80.1, "formula": "Ga19Hf41In20Ni21P46", "electron_barrier_eV": 0.47, "hole_barrier_eV": 1.26, "interface_energy_J_per_m2": -0.31, "k_mesh": [4, 4, 1], "largest_force_eV_per_angstrom": 0.114, "relaxation_settled": true, "thickest_mixed_layer_angstrom": 1.3, "contact_atoms": 62, "contact_atoms_over_3.6_angstrom_from_the_semiconductors": 37, "structure_from_the_learned_potential": {"lattice_angstrom": [[4.002, 8.004, 0.0], [-8.004, 4.002, 0.0], [-0.015, -0.239, 37.535]], "species": ["Ni", "Ni", "Ni", "Ni", "Hf", "Hf", "Hf", "Hf", "Hf", "Hf", "Hf", "Hf", "P", "Ni", "Ni", "P", "P", "P", "P", "P", "In", "In", "In", "In", "In", "P", "P", "P", "P", "P", "Ga", "Ga", "Ga", "Ga", "Ga", "P", "P", "P", "P", "P", "In", "In", "In", "In", "In", "P", "P", "P", "P", "P", "Ga", "Ga", "Ga", "Ga", "Ga", "P", "P", "P", "P", "P", "In", "In", "In", "In", "In", "P", "P", "P", "P", "P", "Ga", "Ga", "Ga", "Ga", "Ga", "P", "P", "P", "P", "P", "In", "In", "In", "In", "In", "P", "P", "P", "P", "P", "Ga", "Ga", "Ga", "Ga", "Hf", "P", "P", "P", "P", "P", "Ni", "Ni", "Ni", "Hf", "Hf", "Hf", "Hf", "Hf", "Hf", "Hf", "Hf", "Ni", "Ni", "Ni", "Ni", "Hf", "Hf", "Hf", "Hf", "Hf", "Hf", "Hf", "Hf", "Ni", "Ni", "Ni", "Ni", "Hf", "Hf", "Hf", "Hf", "Hf", "Hf", "Hf", "Hf", "Ni", "Ni", "Ni", "Ni", "Hf", "Hf", "Hf", "Hf", "Hf", "Hf", "Hf", "Hf"], "cartesian_positions_angstrom": [[-0.002, 2.002, -15.023], [-2.004, 8.009, -14.953], [-4.004, 4.002, -14.76], [1.999, 6.003, -14.767], [0.232, 7.632, -13.475], [-4.238, 8.377, -13.48], [-2.409, 5.719, -13.435], [-1.593, 10.292, -13.433], [-2.433, 2.313, -13.375], [-5.575, 5.69, -13.375], [3.74, 7.598, -13.368], [0.257, 4.408, -13.361], [-0.002, 2.001, -12.883], [2.002, 6.004, -12.22], [-4.006, 4.006, -12.122], [-2.004, 8.006, -12.121], [1.843, 8.122, -11.559], [-5.845, 7.888, -11.561], [-1.848, 4.171, -11.431], [-6.164, 3.836, -11.429], [-1.984, 9.695, -9.947], [-2.012, 6.323, -9.948], [-2.006, 2.061, -9.868], [-5.99, 5.95, -9.869], [2.005, 6.005, -9.727], [-0.017, 9.999, -8.35], [-3.98, 6.019, -8.35], [0.004, 2.007, -8.347], [-3.942, 9.981, -8.315], [-0.055, 6.037, -8.317], [-3.999, 4.008, -7.046], [-4.019, 7.992, -7.001], [0.026, 0.003, -7.027], [-0.022, 4.012, -7.027], [0.021, 8.026, -7.002], [-5.986, 4.008, -5.73], [1.98, 4.005, -5.724], [2.027, 8.0, -5.724], [-2.012, 3.995, -5.729], [-1.998, 8.003, -5.719], [-2.001, 10.005, -4.164], [-6.003, 6.003, -4.164], [2.001, 6.003, -4.164], [-2.001, 2.001, -4.164], [-2.001, 6.003, -4.164], [0.0, 10.005, -2.616], [-4.002, 6.003, -2.616], [-4.002, 10.005, -2.616], [0.0, 2.001, -2.616], [0.0, 6.003, -2.616], [-4.002, 4.002, -1.308], [-4.002, 8.004, -1.308], [0.0, 0.0, -1.308], [0.0, 4.002, -1.308], [0.0, 8.004, -1.308], [-6.003, 4.002, 0.0], [2.001, 4.002, 0.0], [2.001, 8.004, 0.0], [-2.001, 4.002, 0.0], [-2.001, 8.004, 0.0], [-2.001, 10.005, 1.549], [-6.003, 6.003, 1.549], [2.001, 6.003, 1.549], [-2.001, 2.001, 1.549], [-2.001, 6.003, 1.549], [0.0, 10.005, 3.098], [-4.002, 6.003, 3.098], [-4.002, 10.005, 3.098], [0.0, 2.001, 3.098], [0.0, 6.003, 3.098], [-4.002, 4.002, 4.406], [-4.002, 8.004, 4.406], [0.0, 0.0, 4.406], [0.0, 4.002, 4.406], [0.0, 8.004, 4.406], [-6.002, 3.99, 5.714], [1.998, 4.026, 5.722], [1.993, 7.966, 5.729], [-1.997, 4.019, 5.722], [-1.994, 7.992, 5.724], [-5.976, 6.01, 7.218], [-2.018, 1.992, 7.212], [-2.044, 9.998, 7.251], [-1.939, 6.007, 7.284], [1.962, 5.992, 7.318], [0.005, 1.941, 8.733], [-3.98, 6.063, 8.801], [-4.017, 2.056, 8.783], [-4.019, 9.921, 8.862], [-0.006, 6.012, 8.959], [-3.992, 4.068, 9.986], [-3.958, 11.968, 10.021], [0.002, 3.898, 10.058], [-3.98, 7.958, 10.247], [-0.124, 8.131, 10.49], [-6.046, 7.662, 11.508], [2.104, 8.042, 11.6], [-6.229, 3.857, 11.642], [-1.785, 3.735, 11.643], [-2.167, 7.807, 11.927], [-0.108, 1.652, 12.175], [1.931, 5.857, 12.237], [-4.012, 3.77, 12.247], [-4.307, 8.218, 13.423], [-1.619, 10.001, 13.429], [-2.416, 5.551, 13.452], [0.242, 4.112, 13.473], [-2.387, 1.998, 13.491], [-5.695, 5.568, 13.495], [0.255, 7.351, 13.571], [-4.272, 11.42, 13.552], [-0.014, 1.785, 14.768], [-4.03, 3.782, 14.783], [1.981, 5.76, 14.825], [-2.0, 7.771, 14.968], [-1.717, 3.442, 16.09], [-3.657, 9.487, 16.097], [-3.733, 6.136, 16.099], [2.31, 8.09, 16.119], [-6.329, 4.1, 16.095], [-0.387, 6.035, 16.133], [-0.301, 9.42, 16.11], [1.65, 3.46, 16.093], [-0.019, 1.772, 17.422], [-2.025, 7.776, 17.479], [-4.02, 3.775, 17.462], [1.988, 5.765, 17.472], [-5.693, 5.453, 18.778], [0.313, 7.426, 18.789], [0.297, 4.095, 18.779], [-1.669, 10.105, 18.784], [-2.349, 2.082, 18.775], [-4.35, 8.112, 18.779], [3.677, 7.44, 18.781], [-2.361, 5.437, 18.781], [-4.019, 3.769, 20.1], [1.982, 5.767, 20.1], [-0.015, 1.765, 20.042], [-2.016, 7.769, 20.082], [-1.712, 3.433, 21.473], [-3.666, 9.485, 21.442], [-3.727, 6.113, 21.465], [2.311, 8.074, 21.472], [-6.328, 4.09, 21.473], [-0.375, 6.045, 21.449], [-0.301, 9.421, 21.464], [1.662, 3.456, 21.472]]}, "structure_relaxed_in_r2scan": {"lattice_angstrom": [[4.002, 8.004, 0.0], [-8.004, 4.002, 0.0], [-0.007, -0.24, 37.632]], "species": ["Ni", "Ni", "Ni", "Ni", "Hf", "Hf", "Hf", "Hf", "Hf", "Hf", "Hf", "Hf", "P", "Ni", "Ni", "P", "P", "P", "P", "P", "In", "In", "In", "In", "In", "P", "P", "P", "P", "P", "Ga", "Ga", "Ga", "Ga", "Ga", "P", "P", "P", "P", "P", "In", "In", "In", "In", "In", "P", "P", "P", "P", "P", "Ga", "Ga", "Ga", "Ga", "Ga", "P", "P", "P", "P", "P", "In", "In", "In", "In", "In", "P", "P", "P", "P", "P", "Ga", "Ga", "Ga", "Ga", "Ga", "P", "P", "P", "P", "P", "In", "In", "In", "In", "In", "P", "P", "P", "P", "P", "Ga", "Ga", "Ga", "Ga", "Hf", "P", "P", "P", "P", "P", "Ni", "Ni", "Ni", "Hf", "Hf", "Hf", "Hf", "Hf", "Hf", "Hf", "Hf", "Ni", "Ni", "Ni", "Ni", "Hf", "Hf", "Hf", "Hf", "Hf", "Hf", "Hf", "Hf", "Ni", "Ni", "Ni", "Ni", "Hf", "Hf", "Hf", "Hf", "Hf", "Hf", "Hf", "Hf", "Ni", "Ni", "Ni", "Ni", "Hf", "Hf", "Hf", "Hf", "Hf", "Hf", "Hf", "Hf"], "cartesian_positions_angstrom": [[-0.0, 2.002, -15.076], [-2.002, 8.004, -15.025], [-4.004, 4.003, -14.863], [2.002, 6.002, -14.797], [0.192, 7.617, -13.455], [-4.195, 8.391, -13.456], [-2.412, 5.725, -13.457], [-1.592, 10.283, -13.458], [-2.464, 2.331, -13.475], [-5.542, 5.673, -13.472], [3.734, 7.578, -13.451], [0.269, 4.426, -13.454], [-0.002, 2.001, -12.943], [2.0, 6.003, -12.194], [-4.002, 4.001, -12.087], [-2.001, 8.004, -11.915], [1.888, 8.123, -11.594], [-5.89, 7.885, -11.593], [-1.86, 4.107, -11.462], [-6.143, 3.895, -11.461], [-1.988, 9.806, -9.976], [-2.014, 6.201, -9.977], [-1.999, 2.017, -9.889], [-6.007, 5.986, -9.889], [2.001, 6.001, -9.733], [-0.015, 9.991, -8.36], [-3.989, 6.017, -8.362], [-0.001, 2.001, -8.328], [-3.941, 9.98, -8.315], [-0.062, 6.028, -8.314], [-4.002, 4.002, -7.062], [-4.016, 7.988, -7.008], [0.025, -0.0, -7.022], [-0.024, 4.002, -7.022], [0.015, 8.019, -7.008], [-5.985, 4.007, -5.721], [1.984, 4.005, -5.715], [2.019, 8.001, -5.716], [-2.018, 3.997, -5.722], [-2.001, 8.004, -5.713], [-2.001, 10.005, -4.164], [-6.003, 6.003, -4.164], [2.001, 6.003, -4.164], [-2.001, 2.001, -4.164], [-2.001, 6.003, -4.164], [0.0, 10.005, -2.616], [-4.002, 6.003, -2.616], [-4.002, 10.005, -2.616], [0.0, 2.001, -2.616], [0.0, 6.003, -2.616], [-4.002, 4.002, -1.308], [-4.002, 8.004, -1.308], [0.0, 0.0, -1.308], [0.0, 4.002, -1.308], [0.0, 8.004, -1.308], [-6.003, 4.002, 0.0], [2.001, 4.002, 0.0], [2.001, 8.004, 0.0], [-2.001, 4.002, 0.0], [-2.001, 8.004, 0.0], [-2.001, 10.005, 1.549], [-6.003, 6.003, 1.549], [2.001, 6.003, 1.549], [-2.001, 2.001, 1.549], [-2.001, 6.003, 1.549], [0.0, 10.005, 3.098], [-4.002, 6.003, 3.098], [-4.002, 10.005, 3.098], [0.0, 2.001, 3.098], [0.0, 6.003, 3.098], [-4.002, 4.002, 4.406], [-4.002, 8.004, 4.406], [0.0, 0.0, 4.406], [0.0, 4.002, 4.406], [0.0, 8.004, 4.406], [-6.004, 3.995, 5.704], [1.994, 4.045, 5.714], [1.993, 7.964, 5.711], [-1.996, 4.027, 5.716], [-1.997, 7.999, 5.71], [-5.992, 6.021, 7.21], [-2.005, 1.983, 7.203], [-2.06, 9.998, 7.256], [-1.931, 6.021, 7.295], [1.951, 6.006, 7.344], [0.004, 1.946, 8.729], [-3.992, 6.093, 8.776], [-4.013, 2.074, 8.762], [-4.025, 9.959, 8.869], [-0.013, 6.051, 8.976], [-3.992, 4.094, 9.959], [-3.903, 11.996, 10.074], [-0.04, 3.92, 10.058], [-4.028, 7.979, 10.245], [-0.083, 8.19, 10.518], [-6.094, 7.643, 11.499], [2.138, 8.045, 11.61], [-6.173, 3.794, 11.668], [-1.802, 3.801, 11.648], [-2.181, 7.805, 11.854], [-0.058, 1.568, 12.177], [1.962, 5.863, 12.217], [-3.992, 3.754, 12.198], [-4.304, 8.206, 13.38], [-1.581, 9.945, 13.436], [-2.42, 5.566, 13.474], [0.249, 4.113, 13.494], [-2.339, 2.023, 13.499], [-5.677, 5.539, 13.514], [0.314, 7.333, 13.572], [-4.244, 11.373, 13.564], [-0.01, 1.77, 14.844], [-4.014, 3.778, 14.802], [2.001, 5.737, 14.875], [-1.968, 7.754, 15.014], [-1.704, 3.418, 16.146], [-3.649, 9.444, 16.135], [-3.727, 6.126, 16.157], [2.354, 8.094, 16.163], [-6.316, 4.104, 16.153], [-0.362, 6.061, 16.189], [-0.302, 9.414, 16.182], [1.62, 3.445, 16.144], [-0.006, 1.76, 17.467], [-2.016, 7.77, 17.532], [-4.016, 3.768, 17.456], [2.005, 5.763, 17.491], [-5.683, 5.447, 18.805], [0.336, 7.412, 18.829], [0.306, 4.095, 18.802], [-1.653, 10.099, 18.824], [-2.345, 2.08, 18.803], [-4.352, 8.115, 18.807], [3.678, 7.43, 18.809], [-2.371, 5.431, 18.814], [-4.01, 3.765, 20.125], [1.995, 5.762, 20.166], [-0.01, 1.76, 20.07], [-2.013, 7.763, 20.098], [-1.701, 3.422, 21.471], [-3.654, 9.462, 21.476], [-3.711, 6.119, 21.487], [2.345, 8.069, 21.477], [-6.32, 4.102, 21.473], [-0.364, 6.062, 21.484], [-0.304, 9.41, 21.49], [1.638, 3.458, 21.471]]}}, {"contact_face": "(101)", "contact_strains_percent": [-3.0, -5.8], "area_angstrom2": 96.1, "formula": "Ga24Hf56In24Ni27P54", "electron_barrier_eV": 0.7, "hole_barrier_eV": 1.03, "interface_energy_J_per_m2": -0.71, "rough_electron_barriers_at_the_semiconductors_upper_and_lower_faces_from_the_field_in_its_middle_eV": [0.56, 0.84], "k_mesh": [4, 2, 1], "largest_force_eV_per_angstrom": 0.061, "relaxation_settled": true, "thickest_mixed_layer_angstrom": 2.9, "contact_atoms": 83, "contact_atoms_over_3.6_angstrom_from_the_semiconductors": 44, "structure_from_the_learned_potential": {"lattice_angstrom": [[8.004, 0.0, 0.0], [0.0, 12.006, 0.0], [0.56, 4.667, 38.67]], "species": ["Hf", "Hf", "Hf", "Hf", "Ni", "Ni", "Ni", "Ni", "Hf", "Hf", "Hf", "Hf", "Hf", "P", "Ni", "P", "Hf", "Hf", "Ni", "Hf", "Ni", "Hf", "Hf", "Hf", "P", "Ni", "P", "P", "P", "In", "In", "In", "In", "In", "In", "P", "P", "P", "P", "P", "P", "Ga", "Ga", "Ga", "Ga", "Ga", "Ga", "P", "P", "P", "P", "P", "P", "In", "In", "In", "In", "In", "In", "P", "P", "P", "P", "P", "P", "Ga", "Ga", "Ga", "Ga", "Ga", "Ga", "P", "P", "P", "P", "P", "P", "In", "In", "In", "In", "In", "In", "P", "P", "P", "P", "P", "P", "Ga", "Ga", "Ga", "Ga", "Ga", "Ga", "P", "P", "P", "P", "P", "P", "In", "In", "In", "In", "In", "In", "P", "P", "P", "P", "P", "P", "Ga", "Ga", "Ga", "Ga", "Hf", "Ga", "P", "Ni", "Hf", "Ga", "Hf", "P", "P", "P", "Hf", "Hf", "Hf", "Ni", "Ni", "Hf", "P", "Hf", "P", "Hf", "Hf", "Hf", "Hf", "Hf", "Ni", "Ni", "Ni", "Ni", "Hf", "Hf", "Hf", "Hf", "Hf", "Hf", "Hf", "Hf", "Ni", "Ni", "Ni", "Ni", "Hf", "Hf", "Hf", "Hf", "Hf", "Hf", "Hf", "Hf", "Ni", "Ni", "Ni", "Ni", "Hf", "Hf", "Hf", "Hf", "Hf", "Hf", "Hf", "Hf", "Ni", "Ni", "Ni", "Ni", "Hf", "Hf", "Hf", "Hf"], "cartesian_positions_angstrom": [[7.686, 3.306, -15.23], [7.818, 9.38, -15.263], [3.775, 0.37, -15.225], [3.733, 6.347, -15.04], [1.258, 5.367, -14.902], [5.333, 8.463, -14.871], [1.282, 11.481, -14.874], [5.263, 2.484, -14.801], [2.876, 9.338, -14.721], [6.761, 6.316, -14.677], [6.856, 0.342, -14.621], [2.859, 3.36, -14.547], [1.304, 7.343, -13.102], [0.098, 4.594, -12.998], [2.898, 11.333, -13.003], [6.931, 8.379, -12.974], [5.274, 10.355, -12.945], [1.177, 1.478, -12.847], [6.834, 2.466, -12.777], [5.246, 4.417, -12.679], [2.713, 5.325, -12.626], [4.47, 1.304, -12.374], [0.494, 10.416, -12.343], [4.542, 7.366, -12.244], [2.831, 9.227, -12.075], [7.034, 6.317, -12.05], [6.811, 0.278, -11.951], [2.938, 3.28, -11.869], [2.322, 0.084, -11.001], [2.005, 6.108, -10.176], [6.126, 2.821, -10.098], [5.828, 9.254, -10.037], [5.878, 5.902, -9.802], [2.078, 2.227, -9.61], [2.059, 9.983, -9.547], [7.837, 9.905, -8.422], [0.04, 5.972, -8.432], [7.921, 2.1, -8.374], [4.22, 2.064, -8.352], [3.858, 6.015, -8.298], [4.121, 9.97, -8.206], [-0.06, 0.007, -7.118], [0.032, 4.045, -7.004], [-0.005, 7.937, -7.05], [4.038, 12.053, -7.028], [4.023, 4.019, -6.992], [3.982, 7.972, -6.941], [6.019, 0.004, -5.717], [6.03, 4.023, -5.707], [6.018, 7.983, -5.709], [1.973, 12.012, -5.79], [2.02, 3.995, -5.702], [1.963, 8.003, -5.7], [6.003, 10.005, -4.164], [6.003, 2.001, -4.164], [6.003, 6.003, -4.164], [2.001, 10.005, -4.164], [2.001, 2.001, -4.164], [2.001, 6.003, -4.164], [8.004, 10.005, -2.616], [0.0, 2.001, -2.616], [0.0, 6.003, -2.616], [4.002, 10.005, -2.616], [4.002, 2.001, -2.616], [4.002, 6.003, -2.616], [0.0, 0.0, -1.308], [0.0, 4.002, -1.308], [0.0, 8.004, -1.308], [4.002, 12.006, -1.308], [4.002, 4.002, -1.308], [4.002, 8.004, -1.308], [6.003, 0.0, 0.0], [6.003, 4.002, 0.0], [6.003, 8.004, 0.0], [2.001, 12.006, 0.0], [2.001, 4.002, 0.0], [2.001, 8.004, 0.0], [6.003, 10.005, 1.549], [6.003, 2.001, 1.549], [6.003, 6.003, 1.549], [2.001, 10.005, 1.549], [2.001, 2.001, 1.549], [2.001, 6.003, 1.549], [8.004, 10.005, 3.098], [0.0, 2.001, 3.098], [0.0, 6.003, 3.098], [4.002, 10.005, 3.098], [4.002, 2.001, 3.098], [4.002, 6.003, 3.098], [0.0, 0.0, 4.406], [0.0, 4.002, 4.406], [0.0, 8.004, 4.406], [4.002, 12.006, 4.406], [4.002, 4.002, 4.406], [4.002, 8.004, 4.406], [5.99, -0.008, 5.718], [5.988, 4.022, 5.739], [6.006, 7.97, 5.755], [2.007, 11.998, 5.67], [2.016, 4.014, 5.733], [2.009, 7.948, 5.706], [2.035, 9.977, 7.162], [5.827, 1.999, 7.247], [1.954, 1.972, 7.215], [5.969, 9.997, 7.27], [2.037, 5.999, 7.327], [6.149, 5.985, 7.354], [7.883, 2.076, 8.689], [0.052, 10.203, 8.682], [4.098, 5.972, 8.887], [3.947, 10.11, 8.839], [3.882, 1.803, 8.919], [0.107, 6.056, 8.968], [0.477, 3.931, 9.9], [4.327, 8.116, 9.922], [3.539, 3.842, 9.968], [0.06, 0.176, 10.0], [3.12, 11.876, 10.601], [0.532, 9.621, 10.881], [6.49, 8.116, 11.184], [1.956, 4.005, 11.634], [0.298, 6.245, 11.616], [5.898, 11.472, 11.661], [3.911, 6.04, 11.729], [2.182, 7.992, 11.885], [6.157, 4.859, 12.205], [2.172, 1.837, 12.215], [4.53, 9.16, 12.594], [0.485, 0.029, 12.666], [4.401, 3.064, 12.726], [2.098, 10.038, 12.812], [6.051, 6.958, 13.098], [7.89, 3.241, 13.122], [6.223, 1.261, 13.37], [7.68, 8.991, 13.438], [2.424, 4.916, 13.563], [3.717, 0.095, 13.525], [2.37, 7.512, 14.477], [5.967, 5.089, 14.879], [6.132, 11.013, 14.884], [2.074, 2.098, 14.922], [3.596, 9.904, 15.002], [7.718, 7.082, 15.174], [7.65, 1.162, 15.195], [3.616, 4.225, 15.299], [1.215, 10.998, 15.361], [5.251, 8.045, 15.44], [5.111, 2.098, 15.598], [0.986, 4.992, 15.677], [3.613, 6.064, 17.132], [7.577, 3.011, 17.094], [3.607, -0.001, 16.898], [7.646, 9.056, 16.948], [5.187, 9.948, 17.294], [1.187, 6.989, 17.288], [5.166, 4.037, 17.384], [1.18, 0.957, 17.308], [2.757, 8.998, 17.422], [6.706, 6.069, 17.698], [2.713, 3.04, 17.702], [6.74, 0.035, 17.628], [5.159, 8.047, 19.182], [1.156, 5.025, 19.164], [5.172, 1.995, 19.138], [1.204, 10.964, 19.104], [6.744, 10.08, 19.449], [2.723, 7.144, 19.478], [6.722, 4.069, 19.509], [2.73, 1.014, 19.448], [4.277, 10.987, 19.714], [0.283, 8.013, 19.756], [4.276, 5.033, 19.855], [0.292, 1.986, 19.814], [2.706, 9.051, 21.352], [6.722, 6.072, 21.311], [2.732, 3.025, 21.263], [6.723, 0.026, 21.283], [4.296, 0.909, 21.606], [0.253, 9.952, 21.605], [4.268, 7.025, 21.671], [0.275, 4.003, 21.613], [1.862, -0.018, 21.956], [5.798, 9.071, 21.939], [1.848, 6.038, 21.941], [5.86, 3.01, 21.919]]}, "structure_relaxed_in_r2scan": {"lattice_angstrom": [[8.004, 0.0, 0.0], [0.0, 12.006, 0.0], [0.496, 4.666, 38.683]], "species": ["Hf", "Hf", "Hf", "Hf", "Ni", "Ni", "Ni", "Ni", "Hf", "Hf", "Hf", "Hf", "Hf", "P", "Ni", "P", "Hf", "Hf", "Ni", "Hf", "Ni", "Hf", "Hf", "Hf", "P", "Ni", "P", "P", "P", "In", "In", "In", "In", "In", "In", "P", "P", "P", "P", "P", "P", "Ga", "Ga", "Ga", "Ga", "Ga", "Ga", "P", "P", "P", "P", "P", "P", "In", "In", "In", "In", "In", "In", "P", "P", "P", "P", "P", "P", "Ga", "Ga", "Ga", "Ga", "Ga", "Ga", "P", "P", "P", "P", "P", "P", "In", "In", "In", "In", "In", "In", "P", "P", "P", "P", "P", "P", "Ga", "Ga", "Ga", "Ga", "Ga", "Ga", "P", "P", "P", "P", "P", "P", "In", "In", "In", "In", "In", "In", "P", "P", "P", "P", "P", "P", "Ga", "Ga", "Ga", "Ga", "Hf", "Ga", "P", "Ni", "Hf", "Ga", "Hf", "P", "P", "P", "Hf", "Hf", "Hf", "Ni", "Ni", "Hf", "P", "Hf", "P", "Hf", "Hf", "Hf", "Hf", "Hf", "Ni", "Ni", "Ni", "Ni", "Hf", "Hf", "Hf", "Hf", "Hf", "Hf", "Hf", "Hf", "Ni", "Ni", "Ni", "Ni", "Hf", "Hf", "Hf", "Hf", "Hf", "Hf", "Hf", "Hf", "Ni", "Ni", "Ni", "Ni", "Hf", "Hf", "Hf", "Hf", "Hf", "Hf", "Hf", "Hf", "Ni", "Ni", "Ni", "Ni", "Hf", "Hf", "Hf", "Hf"], "cartesian_positions_angstrom": [[7.622, 3.304, -15.234], [7.798, 9.371, -15.227], [3.746, 0.352, -15.259], [3.707, 6.373, -15.078], [1.211, 5.369, -14.908], [5.265, 8.468, -14.951], [1.232, 11.499, -14.837], [5.201, 2.46, -14.796], [2.87, 9.361, -14.705], [6.768, 6.365, -14.612], [6.815, 0.305, -14.584], [2.811, 3.429, -14.531], [1.382, 7.336, -13.129], [0.004, 4.503, -13.01], [2.956, 11.329, -12.981], [7.076, 8.352, -12.81], [5.33, 10.273, -12.999], [1.162, 1.514, -12.895], [6.835, 2.407, -12.738], [5.251, 4.417, -12.734], [2.831, 5.373, -12.584], [4.468, 1.301, -12.416], [0.538, 10.451, -12.348], [4.611, 7.379, -12.257], [2.86, 9.205, -12.05], [7.16, 6.27, -12.007], [6.761, 0.226, -11.915], [2.911, 3.317, -11.854], [2.262, 0.14, -11.024], [2.001, 6.066, -10.194], [6.083, 2.801, -10.109], [5.867, 9.203, -10.028], [5.89, 5.874, -9.827], [2.042, 2.258, -9.621], [2.08, 10.042, -9.578], [7.855, 9.916, -8.436], [0.035, 5.974, -8.419], [7.885, 2.099, -8.374], [4.195, 2.062, -8.354], [3.871, 6.002, -8.321], [4.14, 9.977, -8.228], [-0.052, -0.0, -7.126], [0.018, 4.04, -7.004], [0.003, 7.954, -7.059], [4.039, 12.056, -7.034], [4.013, 4.016, -7.0], [3.976, 7.968, -6.967], [6.02, 0.003, -5.716], [6.016, 4.022, -5.699], [6.013, 7.985, -5.715], [1.978, 12.013, -5.78], [2.011, 3.996, -5.697], [1.969, 8.004, -5.697], [6.003, 10.005, -4.164], [6.003, 2.001, -4.164], [6.003, 6.003, -4.164], [2.001, 10.005, -4.164], [2.001, 2.001, -4.164], [2.001, 6.003, -4.164], [8.004, 10.005, -2.616], [0.0, 2.001, -2.616], [0.0, 6.003, -2.616], [4.002, 10.005, -2.616], [4.002, 2.001, -2.616], [4.002, 6.003, -2.616], [0.0, 0.0, -1.308], [0.0, 4.002, -1.308], [0.0, 8.004, -1.308], [4.002, 12.006, -1.308], [4.002, 4.002, -1.308], [4.002, 8.004, -1.308], [6.003, 0.0, 0.0], [6.003, 4.002, 0.0], [6.003, 8.004, 0.0], [2.001, 12.006, 0.0], [2.001, 4.002, 0.0], [2.001, 8.004, 0.0], [6.003, 10.005, 1.549], [6.003, 2.001, 1.549], [6.003, 6.003, 1.549], [2.001, 10.005, 1.549], [2.001, 2.001, 1.549], [2.001, 6.003, 1.549], [8.004, 10.005, 3.098], [0.0, 2.001, 3.098], [0.0, 6.003, 3.098], [4.002, 10.005, 3.098], [4.002, 2.001, 3.098], [4.002, 6.003, 3.098], [0.0, 0.0, 4.406], [0.0, 4.002, 4.406], [0.0, 8.004, 4.406], [4.002, 12.006, 4.406], [4.002, 4.002, 4.406], [4.002, 8.004, 4.406], [5.991, -0.002, 5.712], [5.988, 4.033, 5.73], [6.004, 7.974, 5.746], [2.01, 12.01, 5.677], [2.018, 4.015, 5.741], [2.007, 7.963, 5.702], [2.063, 9.988, 7.176], [5.826, 2.012, 7.238], [1.971, 1.974, 7.254], [5.982, 9.999, 7.265], [2.055, 6.016, 7.331], [6.145, 5.99, 7.359], [7.873, 2.091, 8.693], [0.068, 10.23, 8.673], [4.103, 6.011, 8.898], [3.978, 10.139, 8.827], [3.924, 1.836, 8.935], [0.115, 6.057, 8.946], [0.495, 3.942, 9.893], [4.372, 8.16, 9.946], [3.556, 3.879, 9.99], [0.042, 0.191, 10.006], [3.172, 11.867, 10.667], [0.586, 9.646, 10.853], [6.532, 8.146, 11.19], [1.952, 3.989, 11.648], [0.335, 6.247, 11.598], [5.957, 11.381, 11.741], [3.918, 6.074, 11.749], [2.165, 8.0, 11.954], [6.181, 4.857, 12.186], [2.215, 1.835, 12.187], [4.546, 9.118, 12.668], [0.527, 0.052, 12.697], [4.437, 3.073, 12.729], [2.162, 10.114, 12.693], [6.117, 6.967, 13.1], [7.89, 3.261, 13.152], [6.238, 1.262, 13.37], [7.783, 8.992, 13.401], [2.4, 4.897, 13.564], [3.752, 0.083, 13.588], [2.413, 7.469, 14.489], [5.966, 5.074, 14.863], [6.165, 10.987, 14.86], [2.1, 2.11, 14.902], [3.615, 9.848, 15.057], [7.756, 7.102, 15.177], [7.681, 1.184, 15.2], [3.624, 4.214, 15.269], [1.255, 11.01, 15.382], [5.29, 7.999, 15.487], [5.133, 2.079, 15.609], [0.975, 4.989, 15.71], [3.596, 6.039, 17.12], [7.578, 2.975, 17.091], [3.654, -0.023, 16.902], [7.666, 9.042, 16.956], [5.178, 9.903, 17.301], [1.169, 6.963, 17.328], [5.151, 4.013, 17.378], [1.203, 0.932, 17.294], [2.734, 8.971, 17.463], [6.685, 6.055, 17.714], [2.699, 3.049, 17.722], [6.759, 0.01, 17.617], [5.14, 8.056, 19.192], [1.118, 5.037, 19.204], [5.162, 1.977, 19.116], [1.204, 10.97, 19.088], [6.714, 10.102, 19.468], [2.69, 7.166, 19.487], [6.676, 4.086, 19.512], [2.701, 1.027, 19.459], [4.25, 10.986, 19.76], [0.233, 8.023, 19.778], [4.214, 5.042, 19.868], [0.237, 1.998, 19.823], [2.633, 9.048, 21.346], [6.672, 6.052, 21.328], [2.667, 3.005, 21.264], [6.688, 0.011, 21.282], [4.21, 0.87, 21.602], [0.175, 9.914, 21.627], [4.202, 6.999, 21.688], [0.22, 3.979, 21.639], [1.761, -0.015, 21.994], [5.695, 9.06, 22.004], [1.774, 6.035, 22.025], [5.797, 2.976, 21.911]]}}], "notes_on_the_results": {"notes": ["in cells 1 and 2 the two interfaces together are rich in the semiconductor's anions, as the search could choose among a face's endings and add atoms; a real contact with fewer to draw on could have another barrier", "in 1 of its 2 cells the two crystals have mixed, so the interface isn't abrupt: the barrier there is that of the mixed layer found, and not of the contact's own crystal and face, and the interface energy includes the heat of that reaction, as far as this thin cell and short search let it go", "the search could add or remove atoms at the chemical potentials given, as if from a reservoir, and the interface energy includes what that gained; had the two crystals been their only source, with pure elements left over or the alloy's proportions shifted, the same cells would give −0.27 J/m², or less if those elements reacted in turn", "along (001) this ordered alloy is a stack of pure planes, and the search tried only three of each face's four endings, so which parent compound's layer meets the contact, and a surplus of up to a plane, may come from that limit or from only a slight preference"]}, "run_times": ["structure search with the learned potential PET-MAD, 2 runs (147 to 185 atoms): 892 to 1,047 s each on 16 vCPUs (AMD EPYC).", "r²SCAN relaxation in our DFT code, 2 runs (147 to 185 atoms): 431 to 587 s each on 16 vCPUs (AMD EPYC).", "r²SCAN single point in our DFT code (147 atoms): 4,866 s on 16 vCPUs (AMD EPYC).", "r²SCAN single point in our DFT code (185 atoms): 185 s on 60 vCPUs (AMD EPYC)."]}